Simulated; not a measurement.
{"material": "amorphous Ti₀.₈Zr₀.₂O₂ on GaAs", "family": "amorphous insulators on silicon, germanium and other cubic channels", "design": {"channel": "GaAs", "host": "Ti", "guest": "Zr", "share": 0.2, "nitrogen": 0}, "what": "one cell of amorphous Ti₀.₈Zr₀.₂O₂", "formula": "Ti28Zr7O70", "method": "Quenched from the melt with the learned potential PET-MAD, which also gave the vibrations, and relaxed with its cell in r²SCAN (our DFT code). The gap with vibrations is from one snapshot, so its difference from the gap at rest is noisy. A gap is at Γ. It passes over one filled level for every 20 anions, and up to as many empty ones that are spread over fewer than ten atoms. Our DFT code is version 0.2.0, and VASP is version 6.6.1, in our patched build r10. PET-MAD gives forces in two ways, as the gradient of its energy and by a quicker direct prediction, which needn't agree with it. This cell was quenched with the gradient, and the glasses in the method's own check against measurements with the direct forces. The optical permittivity is from r²SCAN in VASP.", "check_against_measurements": {"summary": "This method failed its check, against internal photoemission from one group on 12 channels and photoemission from seven groups on silicon. Between channels, a change in the insulator's conduction edge over the channel's valence edge was 0.68 eV off (root mean square), where 0.5 was allowed and predicting no change gives 0.70. A change of insulator was 0.69 eV off for electrons, against 0.64, and 0.87 for holes, against 0.92. Without silica, both were about twice as far off as predicting no change. Against internal photoemission, the conduction edges of insulators other than silica lay 0.5 eV too low on silicon, on average, and 0.5 eV too high on germanium. Barriers for holes were 0.7 eV too high on average, and Al₂O₃'s and HfO₂'s on silicon 0.9 to 2.3 eV too high. Nine of the alloy channels weren't compared, SiGe among them. The channel's gap, which the barrier for electrons subtracts, is unchecked, as are the density, the permittivity and the bonds.", "properties": {}}, "caveats": ["By our own rule, a cell is partly crystallised if its cations' strongest Bragg peak is over half a perfect crystal's. Glassy ones have 0.15 to 0.4 of it, and some lie between.", "The hybrid's gaps of these glasses can miss those of real films by about 2 eV either way. Silica's is 9.9 eV against a measured 8.9 (Afanas'ev and Stesmans, 2000)."], "quench_ps": 14.7, "partly_crystallised": false, "density_g_cm3": 3.552, "optical_permittivity_zz": 4.396, "gap_ev": {"r2scan": 3.466, "hse06": 4.676, "dielectric_dependent_pbe0": 5.226, "dielectric_dependent_pbe0_with_vibrations": 4.909}, "cations": {"Ti": {"anions_around": 5.143, "median_bond_angstrom": 1.903}, "Zr": {"anions_around": 6.143, "median_bond_angstrom": 2.099}}, "largest_force_left_ev_angstrom": 0.026, "structure_from_learned_potential": {"lattice_angstrom": [[11.379, 0.0, 0.0], [0.0, 11.379, 0.0], [0.0, 0.0, 11.379]], "sites_fractional": [["O", 0.6071, 0.0332, 0.9131], ["O", 0.5768, 0.1021, 0.5383], ["O", 0.8159, 0.2847, 0.1559], ["O", 0.0085, 0.8802, 0.8866], ["O", 0.8407, 0.004, 0.8533], ["O", 0.6833, 0.7069, 0.0559], ["Ti", 0.7371, 0.3307, 0.7408], ["Ti", 0.941, 0.9937, 0.4772], ["Ti", 0.4451, 0.1948, 0.0572], ["Ti", 0.9511, 0.0232, 0.9842], ["Ti", 0.1713, 0.8488, 0.8794], ["Ti", 0.9549, 0.5122, 0.7402], ["Ti", 0.7354, 0.1154, 0.9083], ["O", 0.7072, 0.7892, 0.818], ["O", 0.918, 0.1256, 0.2822], ["O", 0.5892, 0.3758, 0.7356], ["Ti", 0.0665, 0.0446, 0.2588], ["O", 0.6876, 0.2481, 0.3479], ["O", 0.3469, 0.2904, 0.1438], ["Ti", 0.7134, 0.3794, 0.4279], ["O", 0.3254, 0.4978, 0.8716], ["O", 0.9052, 0.1307, 0.5756], ["Zr", 0.7388, 0.1153, 0.2403], ["Ti", 0.9543, 0.2909, 0.2419], ["O", 0.3867, 0.0545, 0.0925], ["O", 0.476, 0.6736, 0.4494], ["O", 0.9815, 0.1692, 0.9348], ["O", 0.6813, 0.6407, 0.6208], ["O", 0.1315, 0.7507, 0.2219], ["O", 0.225, 0.9852, 0.8161], ["Zr", 0.3092, 0.1205, 0.7496], ["Ti", 0.1865, 0.5753, 0.8541], ["O", 0.6833, 0.4823, 0.1312], ["Ti", 0.9261, 0.5586, 0.4247], ["O", 0.1363, 0.3121, 0.5315], ["O", 0.5069, 0.3752, 0.0129], ["O", 0.9875, 0.9081, 0.334], ["O", 0.7298, 0.1678, 0.7415], ["Ti", 0.5501, 0.6908, 0.9747], ["O", 0.2261, 0.9882, 0.2745], ["O", 0.49, 0.8269, 0.9086], ["O", 0.2397, 0.4883, 0.14], ["O", 0.5828, 0.5876, 0.8538], ["Ti", 0.7181, 0.6295, 0.7724], ["O", 0.3499, 0.31, 0.695], ["O", 0.7782, 0.5163, 0.3589], ["O", 0.8109, 0.0655, 0.0604], ["Ti", 0.6824, 0.3382, 0.0713], ["O", 0.032, 0.4101, 0.1603], ["O", 0.5705, 0.4324, 0.4746], ["Ti", 0.4768, 0.982, 0.5639], ["O", 0.9245, 0.3481, 0.388], ["O", 0.6318, 0.9822, 0.2406], ["Zr", 0.0751, 0.5984, 0.1497], ["O", 0.7135, 0.9502, 0.6739], ["O", 0.7684, 0.3276, 0.574], ["O", 0.1779, 0.8289, 0.4642], ["O", 0.7296, 0.2893, 0.9233], ["O", 0.7852, 0.0197, 0.4383], ["O", 0.1262, 0.6426, 0.9874], ["Ti", 0.4493, 0.5163, 0.4227], ["O", 0.1698, 0.3004, 0.9806], ["O", 0.3204, 0.4784, 0.5043], ["O", 0.9464, 0.8996, 0.6044], ["O", 0.4438, 0.6118, 0.0619], ["O", 0.2075, 0.7217, 0.7896], ["Ti", 0.3095, 0.921, 0.1443], ["Ti", 0.4018, 0.4718, 0.1205], ["Ti", 0.5682, 0.9127, 0.8044], ["Zr", 0.8716, 0.8565, 0.7557], ["O", 0.1084, 0.2121, 0.2235], ["O", 0.065, 0.5799, 0.3449], ["Ti", 0.5709, 0.7405, 0.5584], ["Zr", 0.5516, 0.8493, 0.3077], ["O", 0.4495, 0.4826, 0.268], ["Ti", 0.2359, 0.3993, 0.6134], ["O", 0.4916, 0.8279, 0.6635], ["Ti", 0.1827, 0.329, 0.1294], ["O", 0.6622, 0.7168, 0.2879], ["O", 0.1512, 0.2202, 0.757], ["O", 0.4701, 0.0289, 0.7338], ["Ti", 0.0664, 0.7603, 0.3667], ["O", 0.9252, 0.7106, 0.4483], ["O", 0.2447, 0.856, 0.0183], ["Ti", 0.0574, 0.2882, 0.8583], ["O", 0.4055, 0.9376, 0.4185], ["O", 0.6051, 0.8719, 0.481], ["O", 0.1468, 0.5061, 0.6961], ["O", 0.7966, 0.4837, 0.7911], ["O", 0.313, 0.0495, 0.5795], ["O", 0.4041, 0.2068, 0.8947], ["Zr", 0.4466, 0.3764, 0.8356], ["O", 0.0404, 0.467, 0.8732], ["O", 0.8992, 0.6713, 0.757], ["O", 0.098, 0.0626, 0.4422], ["Ti", 0.2405, 0.9721, 0.4456], ["Ti", 0.7291, 0.0804, 0.5876], ["Ti", 0.7431, 0.6253, 0.1853], ["O", 0.0504, 0.9964, 0.1087], ["O", 0.4185, 0.8245, 0.1943], ["O", 0.9463, 0.4905, 0.5745], ["O", 0.6026, 0.1985, 0.1194], ["O", 0.9012, 0.634, 0.1666], ["O", 0.9373, 0.3287, 0.7362], ["Zr", 0.9653, 0.2937, 0.559]]}, "structure_after_r2scan": {"lattice_angstrom": [[11.517, 0.326, 0.217], [0.326, 11.392, -0.118], [0.217, -0.118, 11.056]], "sites_fractional": [["O", 0.6152, 0.0397, 0.9046], ["O", 0.5656, 0.0967, 0.5372], ["O", 0.8063, 0.2886, 0.1621], ["O", 0.0045, 0.8785, 0.8823], ["O", 0.8617, 0.0299, 0.8291], ["O", 0.6457, 0.732, 0.1339], ["Ti", 0.7322, 0.3462, 0.7484], ["Ti", 0.9467, 0.9986, 0.4706], ["Ti", 0.4503, 0.1949, 0.0623], ["Ti", 0.955, 0.0315, 0.9749], ["Ti", 0.1673, 0.8441, 0.8811], ["Ti", 0.9524, 0.5128, 0.7478], ["Ti", 0.7368, 0.1214, 0.893], ["O", 0.72, 0.8117, 0.8219], ["O", 0.9222, 0.1215, 0.2695], ["O", 0.5854, 0.4004, 0.7493], ["Ti", 0.0727, 0.0387, 0.2459], ["O", 0.6945, 0.2381, 0.3697], ["O", 0.3442, 0.2913, 0.1522], ["Ti", 0.719, 0.3797, 0.4312], ["O", 0.3201, 0.4945, 0.8644], ["O", 0.8975, 0.1376, 0.5645], ["Zr", 0.7435, 0.111, 0.2438], ["Ti", 0.9511, 0.2847, 0.2334], ["O", 0.3979, 0.0537, 0.0904], ["O", 0.4568, 0.6661, 0.4907], ["O", 0.9881, 0.1825, 0.9454], ["O", 0.6857, 0.641, 0.6308], ["O", 0.1142, 0.7379, 0.208], ["O", 0.213, 0.9864, 0.8262], ["Zr", 0.3051, 0.1102, 0.7531], ["Ti", 0.1846, 0.5793, 0.8418], ["O", 0.6689, 0.4887, 0.1456], ["Ti", 0.9312, 0.5575, 0.4249], ["O", 0.1378, 0.308, 0.5164], ["O", 0.5022, 0.3745, 0.0152], ["O", 0.9924, 0.9063, 0.3248], ["O", 0.7169, 0.1832, 0.7303], ["Ti", 0.5318, 0.7121, 0.0205], ["O", 0.2302, 0.9741, 0.2598], ["O", 0.4927, 0.8396, 0.9238], ["O", 0.2261, 0.4859, 0.1314], ["O", 0.6105, 0.6246, 0.9006], ["Ti", 0.7244, 0.6474, 0.7867], ["O", 0.3542, 0.2883, 0.6926], ["O", 0.7864, 0.5133, 0.3593], ["O", 0.8131, 0.0674, 0.0511], ["Ti", 0.6733, 0.3415, 0.0785], ["O", 0.0263, 0.4025, 0.1507], ["O", 0.5748, 0.4391, 0.471], ["Ti", 0.4791, 0.971, 0.5586], ["O", 0.9255, 0.34, 0.3863], ["O", 0.6436, 0.9788, 0.2285], ["Zr", 0.0605, 0.5903, 0.1351], ["O", 0.731, 0.9582, 0.6592], ["O", 0.7742, 0.3502, 0.5809], ["O", 0.1844, 0.8179, 0.4486], ["O", 0.7296, 0.2932, 0.9258], ["O", 0.7885, 0.0192, 0.4227], ["O", 0.1162, 0.6559, 0.9749], ["Ti", 0.4404, 0.5166, 0.438], ["O", 0.1835, 0.2945, 0.9706], ["O", 0.3213, 0.4589, 0.5197], ["O", 0.9636, 0.8997, 0.5929], ["O", 0.4224, 0.609, 0.056], ["O", 0.2107, 0.7229, 0.7762], ["Ti", 0.3249, 0.9199, 0.1272], ["Ti", 0.3891, 0.4738, 0.1241], ["Ti", 0.5694, 0.9093, 0.8056], ["Zr", 0.8786, 0.8648, 0.7465], ["O", 0.1093, 0.2039, 0.2133], ["O", 0.0649, 0.5698, 0.3368], ["Ti", 0.593, 0.7264, 0.5293], ["Zr", 0.5651, 0.8471, 0.2877], ["O", 0.4304, 0.4988, 0.2749], ["Ti", 0.2298, 0.3753, 0.6179], ["O", 0.5237, 0.8288, 0.6592], ["Ti", 0.1821, 0.3234, 0.1255], ["O", 0.6525, 0.6968, 0.3562], ["O", 0.1497, 0.2302, 0.7408], ["O", 0.4635, 0.0229, 0.7354], ["Ti", 0.0649, 0.756, 0.362], ["O", 0.9228, 0.7109, 0.4463], ["O", 0.2545, 0.8435, 0.0132], ["Ti", 0.0583, 0.2953, 0.8616], ["O", 0.4079, 0.9301, 0.4007], ["O", 0.6017, 0.8775, 0.4669], ["O", 0.1387, 0.4962, 0.6973], ["O", 0.796, 0.4943, 0.8021], ["O", 0.3064, 0.0319, 0.5803], ["O", 0.4057, 0.2009, 0.9008], ["Zr", 0.4373, 0.364, 0.8325], ["O", 0.0346, 0.4698, 0.8864], ["O", 0.9017, 0.6746, 0.7592], ["O", 0.1003, 0.0576, 0.433], ["Ti", 0.2461, 0.959, 0.438], ["Ti", 0.721, 0.085, 0.5725], ["Ti", 0.7347, 0.6127, 0.221], ["O", 0.0595, 0.9909, 0.0913], ["O", 0.4351, 0.8153, 0.1709], ["O", 0.9513, 0.4896, 0.5753], ["O", 0.6023, 0.2048, 0.1308], ["O", 0.8831, 0.627, 0.1685], ["O", 0.9362, 0.3316, 0.7422], ["Zr", 0.9698, 0.2918, 0.5603]]}, "run_times": ["r²SCAN and HSE06 on the channel's crystal in our DFT code (8 atoms): 46 s on 16 vCPUs (Intel Xeon).", "melt and quench of the insulator on the channel with PET-MAD, 10 runs (235 atoms): 598 to 2,184 s each on 16 vCPUs (AMD EPYC, Intel Xeon).", "r²SCAN relaxation of the stack in our DFT code, 10 runs (235 atoms): 234 to 492 s each on 16 vCPUs (AMD EPYC, Intel Xeon).", "melt, quench and vibrations of the glass with PET-MAD, on its energy's gradient, 6 runs (105 atoms): 2,030 to 4,147 s each on 4 vCPUs (AMD EPYC, Intel Xeon).", "r²SCAN relaxation of the glass in our DFT code, 6 runs (105 atoms): 152 to 513 s each on 16 vCPUs (AMD EPYC, Intel Xeon).", "levels of the glass in our DFT code, once with HSE06 and twice with dielectric-dependent PBE0, 6 runs (105 atoms): 256 to 334 s each on 16 vCPUs (AMD EPYC)."]}